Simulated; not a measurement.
{"material": "amorphous SiO₂/largely crystalline HfO₂ with an oxide layer of 50% Dy and 50% Ta", "family": "dipole layers between amorphous silica and largely crystalline hafnia", "design": {"dopant": "Ta", "codopant": "Dy", "share": 50}, "added_cations_1e14_per_cm2": {"Dy": 3.63, "Ta": 3.63}, "method": "Learned potentials made this structure. NEP89 quenched the two films, and PET-MAD relaxed them, and then, with every mass set to 25 u, melted the middle of the stack at 5000 K, held it at 3200 K for 4.5 ps, cooled it to 1400 K in 9 ps and then to 100 K, and relaxed it. r²SCAN in our DFT code at 500 eV (PAW, Γ point, dipole correction) then relaxed it for up to 12 steps, towards 0.12 eV/Å. Atoms tagged 0 stayed where the potentials put them, and those tagged 2 moved as one body. The undoped stacks' and crystalline oxides' values were calculated beforehand in our DFT code, with the same PAW files. A threshold shift is the vacuum step of a blank, which is the same stack with a layer of HfO₂, less this stack's. The learned potential is poor for open 4f shells, so it melted Y in place of Dy, and only the DFT relaxation tells the two apart. There Dy is trivalent, with its 4f electrons held in the core, so their levels are left out of the gap.", "check_against_measurements": "This method missed its check: for six elements, differences between mean shifts were 0.32 V off, where 0.25 was allowed and predicting no change gives 0.44. That supports a large change's direction, and not its size. The other quantities are unchecked. Measured with Dy alone, in other stacks: about −0.25 V from a 1 nm cap, of which an unknown share reached the interface (Van Elshocht et al., Journal of Vacuum Science and Technology B 27, 209, 2009).", "limits": "There is no silicon channel, gate metal or fixed charge, and the layer was put at the interface by hand. The potentials have no explicit long-range electrostatics. PET-MAD's energies favour large dipoles more than r²SCAN's do, so it probably exaggerates differences between layers. The slab's free faces can set its gap. The melt's height is fixed by an assumed volume for each oxide, which the added thickness mostly repeats.", "note": "This is one small glass. Its step scatters from glass to glass by 0.6 to 1.2 V, depending on the layer, so only the mean of many is a prediction. A state's shares are as our DFT code divides it among the atoms, and another division would give other shares.", "caution": "Some of these results are doubtful; see the notes after them.", "zero_of_the_shifts": "The blank only adds HfO₂ to HfO₂, which should shift nothing, yet its vacuum step lies 0.26 ± 0.05 V from that of the stack with no layer, for an unknown cause. So the zero of these shifts is unsure by about that much, and those from the blank were mostly more negative than the measured ones. This layer's mean shift is negative from the blank and positive from the stack with no layer, so the calculation doesn't show which way it moves a threshold.", "threshold_shift_of_all_cells_V": {"mean": -0.116, "standard_error": 0.074, "cells": 128, "mean_from_the_stack_with_no_layer": 0.149}, "r2SCAN": {"vacuum_step_hafnia_less_silica_eV": -0.49, "slab_gap_eV": 3.998, "highest_filled_state_shares": {"O": 0.95, "Si": 0.0, "Hf": 0.03, "Ta": 0.01, "Dy": 0.0}, "lowest_empty_state_shares": {"O": 0.67, "Si": 0.29, "Hf": 0.01, "Ta": 0.01, "Dy": 0.02}, "threshold_shift_V": -0.394, "largest_force_left_eV_per_angstrom": 0.087, "dopants": {"Dy": {"effective_coordination_number": 5.07, "oxygen_bond_angstrom": 2.249, "share_of_its_oxygens_on_Si": 0.05, "share_of_its_oxygens_on_Hf": 0.55}, "Ta": {"effective_coordination_number": 4.56, "oxygen_bond_angstrom": 1.91, "share_of_its_oxygens_on_Si": 0.0, "share_of_its_oxygens_on_Hf": 0.5}}, "Si_O_Si_bridges": 48, "oxygens_on_one_Si": 0, "O_O_bonds": 0}, "structure_from_the_learned_potentials": {"cell_angstrom": [10.5, 10.5, 30.0], "elements": "O Si O O O O Si O O O Si O O Si O O Si Si Si O O Si O O O Si Si O Si O O O Si O O Si Si O O Si O Si O Si O O O O Si Si O O Si O O Si O O Si O O O O O O O Si O O O Si O O O Hf O O O O O Hf O O Hf O O Hf O O O Hf O O O Hf O O O Hf O Hf O O O O O O O O O O O Hf O O Hf Hf Hf O O Hf O O Hf Hf Hf Hf Hf Hf Hf O O O Hf Hf Hf O O O O O O Hf O O O O O O O Ta Dy O O O Ta Dy Ta O Ta O O O Dy O O Dy O", "tags": "010010001011001101110100101100110100100110001000000100100001011101101111112212221112112212212112212111222112122222112122222121222111111121111212111111111111111111111111", "positions_angstrom": [[7.891, 5.193, 6.579], [9.338, 1.794, 10.64], [6.822, 0.282, 8.309], [1.609, 0.13, 8.259], [1.848, 1.569, 10.558], [0.536, 1.276, 6.138], [8.693, 3.921, 7.243], [8.406, 7.182, 8.28], [3.511, 8.98, 12.165], [0.491, 7.145, 8.173], [8.825, 4.682, 10.358], [7.812, 1.709, 10.13], [2.058, 3.404, 5.629], [9.74, 7.282, 9.219], [9.674, 6.105, 10.375], [7.117, 8.928, 10.157], [4.563, 2.6, 8.518], [2.396, 7.952, 11.606], [3.29, 5.087, 11.72], [7.302, 4.993, 10.839], [5.439, 8.671, 8.012], [9.992, 9.344, 11.365], [3.94, 5.146, 5.49], [1.858, 6.798, 5.9], [3.062, 5.198, 10.11], [4.308, 0.776, 6.189], [6.031, 5.94, 11.202], [0.885, 8.627, 11.956], [6.03, 9.64, 9.163], [7.02, 7.79, 6.106], [6.145, 9.784, 12.46], [3.952, 1.112, 12.145], [7.302, 1.797, 8.575], [9.892, 8.767, 9.866], [4.41, 7.724, 5.744], [0.564, 7.515, 6.576], [7.143, 8.655, 11.752], [9.622, 7.086, 5.948], [4.414, 2.258, 5.44], [3.161, 2.228, 11.27], [9.782, 0.469, 11.547], [1.221, 1.483, 9.062], [6.127, 2.892, 8.615], [3.434, 6.524, 6.226], [4.894, 5.15, 12.064], [3.928, 3.719, 7.563], [5.436, 10.142, 5.832], [4.317, 1.161, 7.781], [8.194, 6.815, 6.7], [3.628, 3.622, 5.974], [8.135, 2.38, 7.291], [2.572, 6.464, 12.294], [0.884, 2.815, 6.558], [3.536, 6.479, 7.836], [10.134, 1.519, 9.271], [1.424, 10.497, 6.638], [8.848, 4.271, 8.804], [2.868, 0.084, 5.901], [5.616, 8.594, 6.395], [9.487, 3.366, 11.148], [0.703, 9.109, 6.319], [6.588, 7.185, 12.083], [2.793, 3.581, 12.126], [4.89, 10.148, 10.216], [10.112, 3.799, 6.47], [4.073, 2.654, 10.028], [3.66, 6.536, 9.408], [1.507, 2.741, 8.074], [5.229, 6.574, 9.914], [8.739, 8.664, 12.212], [4.605, 10.141, 11.852], [2.747, 7.76, 10.026], [0.269, 2.39, 14.64], [3.032, 1.154, 16.474], [10.026, 0.634, 23.03], [8.278, 10.018, 22.743], [4.586, 6.209, 18.708], [6.526, 9.696, 24.555], [8.277, 7.294, 22.551], [8.273, 2.044, 22.544], [9.864, 4.792, 18.832], [4.36, 1.424, 18.766], [9.947, 6.066, 20.893], [4.775, 8.548, 24.132], [2.79, 8.264, 19.837], [10.328, 3.113, 19.855], [1.274, 8.55, 24.136], [1.274, 4.771, 22.746], [8.567, 4.43, 14.253], [4.775, 10.018, 22.741], [8.274, 3.295, 24.13], [6.546, 6.324, 20.818], [8.276, 4.769, 22.744], [1.287, 5.628, 18.926], [8.32, 7.444, 20.332], [3.026, 2.003, 24.5], [3.03, 7.254, 24.508], [6.522, 8.396, 15.653], [6.525, 5.883, 23.035], [8.272, 1.064, 18.791], [9.782, 10.136, 18.86], [10.356, 8.312, 19.615], [4.773, 4.77, 22.744], [6.522, 7.255, 24.503], [6.524, 2.003, 24.498], [8.476, 6.277, 18.663], [6.165, 3.338, 17.66], [4.771, 7.295, 22.548], [9.947, 0.811, 20.911], [4.773, 2.044, 22.544], [10.022, 2.002, 24.503], [1.274, 10.019, 22.743], [3.025, 0.634, 23.029], [1.272, 7.297, 22.554], [10.349, 0.28, 16.978], [8.378, 2.184, 20.389], [8.276, 8.547, 24.134], [3.203, 4.772, 19.07], [3.024, 9.696, 24.556], [1.272, 2.046, 22.546], [4.774, 3.295, 24.13], [10.027, 9.694, 24.559], [10.022, 7.252, 24.512], [1.279, 7.104, 20.392], [10.024, 5.885, 23.038], [1.28, 1.806, 20.453], [1.273, 3.297, 24.132], [6.527, 0.632, 23.028], [3.024, 5.885, 23.036], [6.698, 10.056, 18.853], [1.079, 9.888, 14.63], [3.06, 0.812, 20.978], [6.492, 1.278, 20.746], [6.469, 5.145, 18.779], [4.741, 7.502, 20.249], [4.608, 2.226, 20.514], [6.524, 4.443, 24.558], [5.027, 9.452, 19.837], [3.087, 6.025, 20.922], [0.563, 6.047, 14.331], [6.775, 5.704, 16.818], [10.024, 4.442, 24.56], [10.306, 4.377, 14.98], [3.023, 4.443, 24.56], [3.501, 3.711, 17.393], [9.776, 4.278, 16.932], [2.687, 3.237, 20.246], [9.136, 7.237, 15.98], [8.189, 1.697, 15.629], [8.11, 9.392, 20.234], [9.84, 0.85, 15.316], [6.548, 0.018, 15.097], [6.56, 7.833, 18.773], [5.079, 4.043, 19.908], [4.372, 10.148, 14.406], [4.696, 2.254, 16.994], [7.206, 3.706, 15.705], [2.83, 10.142, 15.403], [8.859, 9.946, 14.502], [7.551, 7.537, 16.875], [1.214, 0.401, 19.066], [5.489, 2.334, 15.274], [7.982, 3.98, 19.606], [10.234, 8.022, 14.372], [5.819, 0.349, 17.137], [2.968, 8.922, 16.739], [3.177, 10.052, 18.646], [8.274, 9.244, 17.646]]}, "structure_after_r2SCAN": {"cell_angstrom": [10.5, 10.5, 30.0], "elements": "O Si O O O O Si O O O Si O O Si O O Si Si Si O O Si O O O Si Si O Si O O O Si O O Si Si O O Si O Si O Si O O O O Si Si O O Si O O Si O O Si O O O O O O O Si O O O Si O O O Hf O O O O O Hf O O Hf O O Hf O O O Hf O O O Hf O O O Hf O Hf O O O O O O O O O O O Hf O O Hf Hf Hf O O Hf O O Hf Hf Hf Hf Hf Hf Hf O O O Hf Hf Hf O O O O O O Hf O O O O O O O Ta Dy O O O Ta Dy Ta O Ta O O O Dy O O Dy O", "tags": "010010001011001101110100101100110100100110001000000100100001011101101111112212221112112212212112212111222112122222112122222121222111111121111212111111111111111111111111", "positions_angstrom": [[7.891, 5.193, 6.579], [9.336, 1.81, 10.64], [6.822, 0.282, 8.309], [1.609, 0.13, 8.259], [1.852, 1.576, 10.548], [0.536, 1.276, 6.138], [8.693, 3.921, 7.243], [8.406, 7.182, 8.28], [3.484, 8.974, 12.159], [0.491, 7.145, 8.173], [8.809, 4.699, 10.356], [7.812, 1.718, 10.123], [2.058, 3.404, 5.629], [9.74, 7.282, 9.219], [9.682, 6.105, 10.365], [7.097, 8.966, 10.196], [4.563, 2.6, 8.518], [2.352, 7.948, 11.628], [3.27, 5.098, 11.728], [7.286, 5.036, 10.822], [5.439, 8.671, 8.012], [9.978, 9.356, 11.386], [3.94, 5.146, 5.49], [1.858, 6.798, 5.9], [3.05, 5.203, 10.114], [4.308, 0.776, 6.189], [6.018, 5.978, 11.216], [0.877, 8.671, 11.938], [6.03, 9.64, 9.163], [7.02, 7.79, 6.106], [6.033, 9.808, 12.458], [3.957, 1.114, 12.103], [7.302, 1.797, 8.575], [9.844, 8.758, 9.891], [4.41, 7.724, 5.744], [0.564, 7.515, 6.576], [7.095, 8.715, 11.801], [9.622, 7.086, 5.948], [4.414, 2.258, 5.44], [3.159, 2.242, 11.262], [9.787, 0.486, 11.527], [1.221, 1.483, 9.062], [6.127, 2.892, 8.615], [3.434, 6.524, 6.226], [4.876, 5.181, 12.06], [3.928, 3.719, 7.563], [5.436, 10.142, 5.832], [4.317, 1.161, 7.781], [8.194, 6.815, 6.7], [3.628, 3.622, 5.974], [8.135, 2.38, 7.291], [2.515, 6.452, 12.308], [0.884, 2.815, 6.558], [3.536, 6.479, 7.836], [10.133, 1.552, 9.264], [1.424, 10.497, 6.638], [8.848, 4.271, 8.804], [2.868, 0.084, 5.901], [5.616, 8.594, 6.395], [9.463, 3.385, 11.151], [0.703, 9.109, 6.319], [6.578, 7.222, 12.099], [2.792, 3.584, 12.122], [4.836, 10.13, 10.157], [10.112, 3.799, 6.47], [4.07, 2.671, 10.02], [3.64, 6.545, 9.418], [1.507, 2.741, 8.074], [5.21, 6.602, 9.924], [8.696, 8.754, 12.269], [4.542, 10.132, 11.778], [2.714, 7.753, 10.041], [-0.274, 2.77, 14.764], [2.472, 1.504, 16.54], [9.282, 1.079, 23.1], [7.535, 10.463, 22.813], [3.883, 6.616, 18.776], [5.783, 10.141, 24.625], [7.534, 7.739, 22.621], [7.53, 2.49, 22.614], [9.144, 5.196, 18.919], [3.838, 1.741, 18.846], [9.221, 6.482, 20.966], [4.032, 8.993, 24.202], [2.042, 8.691, 19.933], [9.593, 3.528, 19.931], [0.531, 8.995, 24.206], [0.531, 5.216, 22.816], [8.032, 4.803, 14.34], [4.032, 10.464, 22.811], [7.531, 3.74, 24.2], [5.805, 6.758, 20.876], [7.533, 5.214, 22.814], [0.566, 6.023, 18.98], [7.596, 7.871, 20.414], [2.283, 2.448, 24.57], [2.287, 7.699, 24.578], [6.038, 8.7, 15.602], [5.782, 6.328, 23.105], [7.564, 1.489, 18.864], [9.063, 10.542, 18.921], [9.626, 8.727, 19.697], [4.03, 5.216, 22.814], [5.779, 7.7, 24.573], [5.781, 2.448, 24.568], [7.775, 6.69, 18.76], [5.553, 3.721, 17.767], [4.028, 7.74, 22.618], [9.212, 1.235, 20.989], [4.03, 2.49, 22.614], [9.278, 2.447, 24.573], [0.531, 10.465, 22.813], [2.282, 1.079, 23.099], [0.529, 7.742, 22.624], [9.726, 0.549, 17.01], [7.647, 2.598, 20.466], [7.533, 8.992, 24.204], [2.498, 5.165, 19.08], [2.281, 10.141, 24.626], [0.528, 2.492, 22.616], [4.03, 3.74, 24.2], [9.284, 10.139, 24.629], [9.279, 7.697, 24.582], [0.548, 7.5, 20.456], [9.281, 6.33, 23.108], [0.539, 2.233, 20.53], [0.53, 3.743, 24.202], [5.784, 1.077, 23.098], [2.281, 6.331, 23.106], [5.961, 10.479, 18.939], [0.604, 10.206, 14.704], [2.334, 1.233, 21.025], [5.772, 1.678, 20.849], [5.763, 5.557, 18.861], [3.978, 7.887, 20.34], [3.885, 2.636, 20.577], [5.781, 4.889, 24.628], [4.311, 9.814, 19.934], [2.35, 6.432, 20.978], [0.047, 6.392, 14.461], [6.148, 6.096, 16.901], [9.281, 4.888, 24.63], [9.742, 4.74, 15.112], [2.28, 4.889, 24.63], [2.887, 4.068, 17.456], [9.002, 4.618, 17.017], [1.97, 3.619, 20.227], [8.631, 7.629, 16.226], [7.644, 2.03, 15.685], [7.392, 9.813, 20.286], [9.291, 1.195, 15.358], [6.038, 0.341, 15.184], [5.887, 8.262, 18.789], [4.352, 4.454, 19.967], [3.893, 10.404, 14.541], [4.124, 2.623, 17.058], [6.702, 4.083, 15.862], [2.339, 10.455, 15.513], [8.353, 10.307, 14.481], [6.95, 7.93, 16.97], [0.479, 0.852, 19.132], [4.951, 2.748, 15.37], [7.269, 4.418, 19.723], [9.737, 8.367, 14.614], [5.231, 0.735, 17.149], [2.402, 9.288, 16.902], [2.452, 10.49, 18.782], [7.567, 9.695, 17.689]]}, "notes_on_the_results": {"known_limit": "Where our DFT code holds a lanthanide's 4f shell in the core, it uses pslibrary's PAW files with an added f projector. That projector was set by agreement with VASP, so a repeat in VASP isn't wholly independent. "}, "run_times": ["melt and quench of 2 cells with the learned potential PET-MAD, 64 runs (168 atoms): 2,017 to 6,355 s each on 4 vCPUs (AMD EPYC, Intel Xeon).", "r²SCAN relaxation in our DFT code, 128 runs (168 atoms): 111 to 1,017 s each on 16 vCPUs (AMD EPYC, Intel Xeon).", "HSE06 single point in our DFT code, 4 runs (168 atoms): 610 to 1,222 s each on 16 vCPUs (AMD EPYC, Intel Xeon)."]}